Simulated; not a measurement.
{"formula": "Cs3Cu2CdCl9", "space_group": "C2/m", "property": "electric field gradients and quadrupole couplings", "method": {"name": "r²SCAN+U+rVV10 (U = 3 eV on Cu)", "program": "dft", "known_error": "In our tests on 74 crystals, none a known magnet or with a U, 83 quadrupole couplings lay typically 10% from the measured ones, but small ones can be far off, and in four salts with nearly degenerate d orbitals Fe's Mössbauer splittings were mostly 1.6 to 3 times too large."}, "notes": ["The gradients are for atoms at rest. Vzz is the tensor's principal value of largest size. A coupling is the size of eQVzz/h, for the isotope's tabulated quadrupole moment Q (Stone, IAEA, INDC(NDS)-0833, 2021). A site's number counts its element's sites in the structure's order.", "The gradients are those of the magnetic state, whose order, uneven filling of the orbitals or slight distortion can give a site a gradient or an asymmetry that the structure's symmetry forbids. Where it makes a site's atoms differ, the largest is given. An NQR line leaves out the hyperfine field of that order, which would split it.", "The remaining notes are on the crystal's structure and ground state.", "In our tests on five chlorides and bromides, the gap in r²SCAN with a U was up to 1.5 eV too narrow.", "r²SCAN+U+rVV10 can choose the wrong magnetic order, or give one to a crystal that really has none.", "With a U, an order of the d orbitals can distort a crystal far more than it really does."], "caution": "The crystal's structure or ground state is in some doubt; see the notes after the results.", "values": {"sites": {"Cs1": {"Vzz_1e21_V_per_m2": 1.97, "asymmetry": 0.68, "isotope": "133Cs", "quadrupole_coupling_size_MHz": 0.164, "highest_NQR_line_MHz": 0.033}, "Cs2": {"Vzz_1e21_V_per_m2": 2.01, "asymmetry": 0.11, "isotope": "133Cs", "quadrupole_coupling_size_MHz": 0.167, "highest_NQR_line_MHz": 0.036}, "Cu": {"Vzz_1e21_V_per_m2": -18.0, "asymmetry": 0.03, "Vzz_axis": "towards a neighbouring Cl", "isotope": "63Cu", "quadrupole_coupling_size_MHz": 95.9, "highest_NQR_line_MHz": 47.9}, "Cd": {"Vzz_1e21_V_per_m2": -14.7, "asymmetry": 0.1}, "Cl1": {"Vzz_1e21_V_per_m2": 10.9, "asymmetry": 0.0, "isotope": "35Cl", "quadrupole_coupling_size_MHz": 21.5, "highest_NQR_line_MHz": 10.7}, "Cl2": {"Vzz_1e21_V_per_m2": 21.3, "asymmetry": 0.14, "isotope": "35Cl", "quadrupole_coupling_size_MHz": 42.0, "highest_NQR_line_MHz": 21.1}, "Cl3": {"Vzz_1e21_V_per_m2": 13.0, "asymmetry": 0.0, "isotope": "35Cl", "quadrupole_coupling_size_MHz": 25.6, "highest_NQR_line_MHz": 12.8}, "Cl4": {"Vzz_1e21_V_per_m2": 18.0, "asymmetry": 0.07, "isotope": "35Cl", "quadrupole_coupling_size_MHz": 35.5, "highest_NQR_line_MHz": 17.8}}}, "structure": {"cell": {"a": 12.785, "b": 6.939, "c": 8.839, "beta": 94.63}, "sites": [["Cs", "2a", 0, 0, 0], ["Cs", "4i", 0.3377, 0, 0.6658], ["Cu", "4i", 0.3399, 0, 0.1473], ["Cd", "2c", 0, 0, 0.5], ["Cl", "2b", 0, 0.5, 0], ["Cl", "4e", 0.25, 0.25, 0], ["Cl", "4i", 0.1511, 0, 0.3444], ["Cl", "8j", 0.099, 0.2669, 0.6831]], "relaxed_in": "r²SCAN+U+rVV10 (U = 3 eV on Cu)", "starting_structure": "a calculated one from the Alexandria database"}, "ground_state": {"method": "r²SCAN+U+rVV10", "program": "dft", "energy_above_hull_meV_per_atom": 41, "magnetic_order": "antiferromagnetic"}, "notes_on_the_results": {"notes": ["By Löwdin's projections, Cu's d orbitals hold 9.43 electrons, and dxy + dx²−y² − (dxz + dyz)/2 − dz² is −0.52, with z along the axis of Vzz. These counts move charge from anions to cations, so they compare only between sites with like neighbours, and to about 0.03 electron. A positive imbalance makes Vzz more positive, but uneven p orbitals, which aren't counted, often outweigh it.", "The remaining notes are on the crystal's structure and ground state.", "The crystal's relaxation began in space group P-3m1 with 15 atoms in the primitive cell, and didn't keep that symmetry.", "The electrons with a U may settle in several states, and this is the lowest that a search found in this cell."]}, "run_times": {"this_property": ["r²SCAN+U+rVV10 single point with electric field gradients (15 atoms, 120 k-points, spin-polarised): 1.8 min on 16 vCPUs (Intel Xeon).", "r²SCAN+U+rVV10 single point (15 atoms, 120 k-points, spin-polarised): 2.0 min on 16 vCPUs (Intel Xeon).", "Together these used 60 vCPU-minutes."]}}